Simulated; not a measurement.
{"property": "core-level binding energies and their shifts (XPS)", "surface": "bare Si(100), with buckled dimers (p(2×2))", "species": "BMe3 (trimethylborane), after a reaction on the surface. It is split into C2H6B (bonded to the surface's Si) and CH3 (bonded to the surface's Si). Within the adsorbate 1 B–C bond opened.", "structure_from": "r²SCAN+rVV10 in our DFT code relaxed it, after a search with a learned potential. That search was for the whole adsorbate and met this product on the way, so other products may lie lower, and the barrier to it wasn't calculated. In that functional it lies at -2.15 eV from the clean slab and the free adsorbate.", "series": ["Core levels of the products of the adsorption of compounds of B on bare Si(100), with buckled dimers (p(2×2)), changing the ligands", "Core levels of the products of the adsorption of the compounds MMe3 on bare Si(100), with buckled dimers (p(2×2)), changing the central atom M", "Core levels of the products of the adsorption of BMe3 on Si(100), changing how the surface is ended"], "slab": "The slab was cut from the bulk crystal, with 7 atomic layers and an H-capped back. The lowest 2 layers and their H are held. Here its cell has 56 Si, 25 H, B and 3 C in all, on 1.18 nm², which makes 0.85 of the added species per nm². The p(2×2) buckling stands in for the real face's closely related c(4×2).", "definition": "A binding energy is the energy that takes one electron out of that atom's core shell, with the other electrons relaxed and the nuclei held, as in the main line of an X-ray photoelectron spectrum (XPS). It counts from the clean face's vacuum level, with the substrate's own lines held where they are on the clean face, as spectra are aligned in practice. A measured spectrum counts from the sample's Fermi level, and so lies several eV lower, so it's the distances between the lines here, the substrate's included, that compare with one. A shift is this line less the other, so that a positive one is a higher binding energy. Its initial-state part is the change in the depth of the shell's Kohn–Sham level without a hole, and its final-state part is the rest, which is negative where the hole is better screened. Satellites, multiplets and vibrations are left out.", "method": "Plane-wave PAW DFT in VASP 6.6.1, in r²SCAN, HSE06 and PBEsol, all on that one structure, with a cutoff of 450 eV, real-space projectors, Gaussian smearing of 0.05 eV, a shifted 2×2 mesh, and the Coulomb kernel cut off across the vacuum. The PAW files are Si_GW, H, B and C. Each energy is the difference of two self-consistent total energies, with and without the hole (ΔSCF). The hole is spherical and has no spin, and the rest of the core is frozen. The runs have no spin. The electron leaves the slab. Our own classical correction turns the thin slab, with a hole in every cell, into a thick solid with one hole. It treats the hole as a charge in a layered dielectric (after Komsa and Pasquarello, Phys. Rev. Lett. 110, 095505, 2013), whose permittivity is the slab's own answer to a field in r²SCAN. With a hole the bands' fillings are held, with few or no empty bands, so VASP's warnings of too few bands and of their order are expected. The energy is minimised until a step gains under 3 meV, or for at most 16 steps (twice, if those still gain over 30), in PBEsol from the ground state's orbitals, and then in each other functional from the last one's. That aims at the state which grows out of the ground state, though where the hole pulls an empty level down, electrons can drift into it. HSE06 took one point of that mesh, plus r²SCAN's change from there to the whole mesh. Charges are Bader's, from critic2, and count the hole's own. They're only a rough guide to a shift, since a hole makes its atom's basin swell, and the border between two atoms of one element moves easily. So a species' gain of Bader electrons overstates what the hole draws from the slab, most of all where its atom is bonded to the surface. A bond here is a distance within about 0.4 Å of the sum of two covalent radii.", "scale": "The calculation gives only differences, so each functional is made to match one measured line of each element, which no shift depends on: B 1s at 199.98 eV in BCl3 gas (as given by Beach, 1985); C 1s at 290.84 eV in CH4 gas (as given by Wang and Chong, 2025); Si 2p3/2 at 107.1 eV in SiH4 gas (our estimate from the 107.3 eV that Ozaki et al., 2016 give for Si 2p, which we take for the doublet's centre).", "known_errors": "Our lab check was on bare and ended faces of Si, Ge, diamond and SiC, small organic molecules on Si and Ge, and bare III–V faces. r²SCAN missed 31 measured shifts between two lines of one element in one sample by 0.12 eV on average, or 25% of their mean size (HSE06 by 0.12 eV and PBEsol by 0.14 eV), and by 0.6 at most, and had the right sign in 24 of the 25 of 0.2 eV or more. It missed 6 distances between lines of unlike elements by 0.17 eV on average, or 0.06% (HSE06 by 0.16 eV and PBEsol by 0.24 eV), and by 0.3 at most. In a change of those from one species or surface to another it missed by 0.23 eV, or 25% of the changes' mean size. That met our own marks. It had no case like this one, with such a species on this sort of substrate, so these values' errors may be larger. On the molecules by which we chose the PAW files, r²SCAN's shifts differed on average from those of all-electron PySCF, whose whole core relaxes, by 0.10 eV for B (3%; 5 molecules; 0.12 eV in the final-state part alone), 0.05 eV for C (1%; 10 molecules; 0.03 eV in the final-state part alone) and 0.18 eV for Si (7%; 6 molecules; 0.11 eV in the final-state part alone). In tests on a few insulators and semiconductors, a line moved by 0.03 eV on average and 0.16 at most with the holes twice as far apart, at the same coverage (21 holes, in PBEsol); by 0.03 eV on average and 0.10 at most with a thicker slab (9 holes, in PBEsol); by 0.01 eV on average and 0.08 at most with a finer k-mesh (15 holes, in PBEsol); by 0.03 eV on average and 0.13 at most with a cutoff of 600 eV and exact projectors (9 holes, in r²SCAN). No shift of a surface species from a free molecule was checked against measurements, and such a one also has the error of the face's vacuum level. The lines are for this coverage, and include the field of the species in the other cells. In three PBEsol tests outside metals, a quarter of the coverage moved a line by 0.14 to 0.37 eV, or 14 to 27% of the species' change to the vacuum level. A line also depends on its structure: bonds 0.02 Å shorter moved one molecule's Hf 4f by 0.22 eV.", "substrate": {"about": "Its own lines are of a hole on one atom near the clean slab's middle, which is only 4 Å under its outermost atoms, moved by their initial-state shifts to the mean of that element's atoms there.", "binding_energy_eV": {"Si 2p3/2": {"r²SCAN": 104.24, "HSE06": 104.29, "PBEsol": 104.34}}, "standard_deviation_of_those_atoms'_levels_in_r²SCAN_eV": {"Si": 0.17}, "electronic_permittivity_in_the_slab's_middle_in_r²SCAN": 12.8, "change_of_the_vacuum_level_from_the_clean_face's_in_r²SCAN_eV": -0.54}, "lines": [{"line": "B 1s", "atom": "B1", "which_is": "B in C2H6B, bonded to 2 C, and to Si of the surface", "atoms_like_it_with_itself": 1, "bond_lengths_ang": {"C": [1.56, 1.56], "surface Si": [2.03]}, "height_over_the_clean_face's_outermost_heavy_atom_ang": 1.7, "doubt": "Its energy was slow to settle, probably as electrons drifted into a level that the hole pulls down. So every functional's value may include some or all of that transfer, and a measured line may be split, or lie higher. ", "binding_energy_eV": {"r²SCAN": 194.29, "HSE06": 194.34, "PBEsol": 194.5}, "shifts": [{"from": "free BMe3's B bonded to 3 C", "eV": {"r²SCAN": -1.62, "HSE06": -1.51, "PBEsol": -1.66}, "initial-state_part_in_r²SCAN_eV": 1.38, "final-state_part_in_r²SCAN_eV": -3.0}], "in_r²SCAN": {"bader_charge_without_and_with_the_hole_e": [0.92, -0.5], "species'_gain_of_bader_electrons_with_the_hole": 0.79, "correction_for_the_hole's_images_already_included_eV": 2.55}}, {"line": "C 1s", "atom": "C2", "which_is": "C in CH3, bonded to 3 H, and to Si of the surface", "atoms_like_it_with_itself": 1, "bond_lengths_ang": {"H": [1.09, 1.09, 1.09], "surface Si": [1.89]}, "height_over_the_clean_face's_outermost_heavy_atom_ang": 1.5, "binding_energy_eV": {"r²SCAN": 288.89, "HSE06": 288.88, "PBEsol": 288.89}, "shifts": [{"from": "free BMe3's C bonded to 3 H and B", "eV": {"r²SCAN": -0.99, "HSE06": -1.03, "PBEsol": -1.06}, "initial-state_part_in_r²SCAN_eV": 1.32, "final-state_part_in_r²SCAN_eV": -2.31}], "in_r²SCAN": {"bader_charge_without_and_with_the_hole_e": [-0.57, -1.39], "species'_gain_of_bader_electrons_with_the_hole": 0.24, "correction_for_the_hole's_images_already_included_eV": 2.65}}, {"line": "C 1s", "atom": "C3", "which_is": "C in C2H6B, bonded to 3 H and B", "atoms_like_it_with_itself": 2, "bond_lengths_ang": {"H": [1.09, 1.09, 1.1], "B": [1.56]}, "height_over_the_clean_face's_outermost_heavy_atom_ang": 2.4, "binding_energy_eV": {"r²SCAN": 289.24, "HSE06": 289.26, "PBEsol": 289.2}, "shifts": [{"from": "free BMe3's C bonded to 3 H and B", "eV": {"r²SCAN": -0.65, "HSE06": -0.65, "PBEsol": -0.75}, "initial-state_part_in_r²SCAN_eV": 1.1, "final-state_part_in_r²SCAN_eV": -1.75}], "in_r²SCAN": {"bader_charge_without_and_with_the_hole_e": [-0.73, -1.42], "species'_gain_of_bader_electrons_with_the_hole": 0.34, "correction_for_the_hole's_images_already_included_eV": 2.92}}, {"line": "Si 2p3/2", "atom": "Si4", "which_is": "surface Si bonded to 3 Si, and to C of the species", "atoms_like_it_with_itself": 1, "bond_lengths_ang": {"Si": [2.36, 2.36, 2.43], "species C": [1.89]}, "height_over_the_clean_face's_outermost_heavy_atom_ang": -0.3, "binding_energy_eV": {"r²SCAN": 104.35, "HSE06": 104.39, "PBEsol": 104.44}, "shifts": [{"from": "the substrate's own line", "eV": {"r²SCAN": 0.11, "HSE06": 0.1, "PBEsol": 0.1}, "initial-state_part_in_r²SCAN_eV": -0.11, "final-state_part_in_r²SCAN_eV": 0.22}], "in_r²SCAN": {"bader_charge_without_and_with_the_hole_e": [0.77, -0.63], "correction_for_the_hole's_images_already_included_eV": 2.4}}, {"line": "Si 2p3/2", "atom": "Si5", "which_is": "surface Si bonded to 3 Si, and to B of the species", "atoms_like_it_with_itself": 1, "bond_lengths_ang": {"Si": [2.36, 2.36, 2.43], "species B": [2.03]}, "height_over_the_clean_face's_outermost_heavy_atom_ang": -0.2, "binding_energy_eV": {"r²SCAN": 104.12, "HSE06": 104.19, "PBEsol": 104.22}, "shifts": [{"from": "the substrate's own line", "eV": {"r²SCAN": -0.13, "HSE06": -0.1, "PBEsol": -0.12}, "initial-state_part_in_r²SCAN_eV": -0.29, "final-state_part_in_r²SCAN_eV": 0.16}], "in_r²SCAN": {"bader_charge_without_and_with_the_hole_e": [0.64, -1.31], "correction_for_the_hole's_images_already_included_eV": 2.41}}], "agreement_of_the_functionals": {"shifts_whose_sign_they_agree_on": 4, "shifts_whose_sign_they_disagree_on": 0, "other_shifts_within_0.1_eV_of_zero_in_one_or_more": 1, "their_mean_span": "0.07 eV, or 10% of the shifts' mean size"}, "clean_face's_top_atoms'_binding_energies_in_r²SCAN_eV": ["Si bonded to 3 Si, 0.0 Å deep: 103.74", "Si bonded to 4 Si, 1.5 Å deep: 104.27", "Si bonded to 3 Si, 0.7 Å deep: 104.46"], "structure": {"about": "In Å, with z along the outward normal. The atoms with lines are numbered, and the rest of the species and the slab's nearest atoms follow.", "cell_ang": [[10.872, 0.0, 0.0], [0.0, 10.872, 0.0], [0.0, 0.0, 23.0]], "atoms": ["B1 0.00 0.00 0.00", "C2 -2.60 2.60 -0.21", "C3 1.13 0.81 0.70", "Si4 -2.12 2.12 -1.97", "Si5 -0.40 0.40 -1.95", "C -0.81 -1.12 0.71", "H -1.83 -1.27 0.33", "H -0.84 -1.03 1.80", "H -0.29 -2.06 0.49", "H 2.08 0.32 0.43", "H 1.24 1.84 0.35", "H 1.08 0.80 1.79", "H -3.37 3.37 -0.23", "H -1.74 3.00 0.33", "H -3.00 1.74 0.33", "Si -1.11 3.88 -3.18", "Si -1.27 -1.38 -3.22", "Si 1.38 1.27 -3.22", "Si -3.88 1.10 -3.18", "Si -3.33 -2.15 -2.45", "Si 2.14 3.33 -2.45", "Si -2.60 -0.11 -4.72", "Si 0.10 2.60 -4.72"]}, "run_times": ["the ground state of a slab in VASP, in PBEsol and then r²SCAN, with its answer to a field (85 atoms): 458 s on 16 vCPUs (AMD EPYC).", "the ground state of a slab in VASP, in PBEsol and then r²SCAN and then HSE06 (85 atoms): 649 s on 16 vCPUs (AMD EPYC).", "a core hole of a slab in VASP, in PBEsol and then r²SCAN, 5 runs (85 atoms): 182 to 294 s each on 16 vCPUs (AMD EPYC).", "a core hole of a slab in VASP, in PBEsol and then r²SCAN and then HSE06, 5 runs (85 atoms): 252 to 395 s each on 16 vCPUs (AMD EPYC, Intel Xeon)."]}